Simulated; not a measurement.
{"formula": "Ti3O", "space_group": "P312", "property": "surface energy and work function", "of": {"face": "(1 0 -1 0)", "terminations": ["Ti6O2, with Ti6O3 at 1.46 Å beneath it as cut", "Ti6O, with Ti6O3 at 1.48 Å beneath it as cut"]}, "method": {"name": "r²SCAN on a slab", "program": "dft", "known_error": "In our r²SCAN tests, work functions were 0.2 eV too low on average and up to 0.7 (37 faces of 16 crystals), and five elements' mean surface energies within 21% of measurement; compounds' are untested."}, "notes": ["The surface stress is rough: in our test on one face of a metal, it went from 0.8 to 1.9 N/m with the mesh and the thickness.", "The cut breaks 49.3 Ti–Ti (2.82 to 3.06 Å) and 8.2 Ti–O (2.11 Å) bonds per nm², for the two new faces together.", "The slab's two sides differ, so its energy and stress are their means, and any pair of numbers is in the order of the terminations.", "The slab is bare and stoichiometric. A learned potential (PET-OMat) chose its cut and starting positions, from which r²SCAN relaxed it, with its middle held. A reconstruction may have been missed, and no other thickness was tried.", "The remaining notes are on the crystal's structure and ground state.", "A real form can lie above another if it is made at high pressure or temperature. DFT can also misrank two forms, as r²SCAN puts rutile above anatase, and hcp Co above bcc."], "caution": "The crystal's structure or ground state is in some doubt; see the notes after the results.", "values": {"mean_surface_energy_J_per_m2": 2.31, "work_function_eV": [3.13, 3.15], "mean_tensile_surface_stress_averaged_over_directions_N_per_m": 2.2, "outer_atoms_move_out_from_slab_middle_A": [{"Ti": -0.08, "O": -0.09}, {"Ti": -0.09, "O": -0.08}]}, "structure": {"cell": {"a": 5.131, "c": 14.221}, "sites": [["Ti", "6l", 0.0066, 0.3339, 0.9117], ["Ti", "6l", 0.3334, 0.0052, 0.5787], ["Ti", "6l", 0.3338, 0.0062, 0.2447], ["O", "1a", 0, 0, 0], ["O", "1c", "1/3", "2/3", 0], ["O", "2g", 0, 0, 0.3332], ["O", "2i", "2/3", "1/3", 0.3331]], "relaxed_in": "r²SCAN", "starting_structure": "a calculated one from the Materials Project", "slab": {"atoms": 72, "thickness_A": 13.3, "surface_cell": {"a": 5.13, "b": 14.22, "gamma": 90.0}}}, "ground_state": {"method": "r²SCAN", "program": "dft", "energy_above_hull_meV_per_atom": 10, "magnetic_order": "none"}, "notes_on_the_results": {"notes": ["Another cut of this face gives 2.38 J/m², as the mean of its two sides.", "The remaining notes are on the crystal's structure and ground state.", "The crystal lies 10 meV per atom above another structure of this formula, one from our own calculations in space group Cmmm."]}, "run_times": {"this_property": ["The learned potential PET-OMat, first guess at the structure, which DFT may not use (24 atoms): 8 s on 4 vCPUs (AMD EPYC).", "The learned potential PET-OMat, screening and relaxations of candidate slabs, 4 runs: from 47 s (at most 112 atoms, 1 face) to 3.0 min (at most 190 atoms, 8 faces) on 16 vCPUs, summing to 7.7 min.", "r²SCAN relaxation in a fixed cell, 6 runs (cell with vacuum): from 28 s (24 atoms, 64 k-points, 4 steps) to 9.6 min (120 atoms, 15 k-points, 5 steps) on 16 vCPUs, summing to 21 min.", "r²SCAN single point, 10 runs: from 28 s (24 atoms, 121 k-points, cell with vacuum) to 8.0 min (120 atoms, 28 k-points, cell with vacuum) on 16 vCPUs (AMD EPYC), summing to 27 min.", "Together these used 15 vCPU-hours.", "These runs were for 6 cuts of its faces together."]}}